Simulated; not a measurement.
{"formula": "Rb4AgAuBi2", "space_group": "C2/m", "property": "Mössbauer parameters", "of": {"nucleus": "197Au"}, "method": {"name": "r²SCAN+rVV10", "program": "dft", "known_error": "Those of linear gold(I) were 11 to 38% too small, and those of square-planar gold(III) up to 1.9 mm/s off, most of all where the measured one is near zero."}, "notes": ["Spin–orbit coupling is left out, which can move the gradients at and beside Au and Bi. In our tests it moved some heavy elements' by next to nothing, and Bi's in Bi₂Se₃ by over half.", "The line was fitted to shifts from −1.47 to +2.45 mm/s, so one outside that range may be further off.", "The remaining notes are on the crystal's structure and ground state.", "The gap in r²SCAN+rVV10 is typically 20 to 30% too narrow, by our tests.", "With spin–orbit coupling a gap in r²SCAN+rVV10 is usually too narrow, so it needn't be nearer the real one than the gap without."], "values": {"sites": {"Au": {"isomer_shift_mm_per_s": null, "quadrupole_splitting_mm_per_s": -4.53, "Vzz_1e21_V_per_m2": -42.7, "asymmetry": 0.01, "Vzz_axis": "towards a neighbouring Bi"}}}, "structure": {"cell": {"a": 8.236, "b": 11.052, "c": 6.693, "beta": 90.45}, "sites": [["Rb", "8j", 0.1674, 0.3308, 0.7452], ["Ag", "2a", 0, 0, 0], ["Au", "2c", 0, 0, 0.5], ["Bi", "4i", 0.2659, 0, 0.7514]], "relaxed_in": "r²SCAN+rVV10", "starting_structure": "a calculated one from the Open Quantum Materials Database"}, "ground_state": {"method": "r²SCAN+rVV10", "program": "dft", "energy_above_hull_meV_per_atom": 0, "magnetic_order": "none"}, "notes_on_the_results": {"notes": ["The parameters are for atoms at rest. Velocities are for the γ ray of 77.3 keV. The splitting has the sign of eQVzz, for the ground level's tabulated quadrupole moment Q of +547 mb (Stone, IAEA, INDC(NDS)-0833, 2021).", "At Au the isomer shift comes out as +3.47 mm/s.", "By Löwdin's projections in the DFT code, Au's d orbitals hold 9.81 electrons, and dxy + dx²−y² − (dxz + dyz)/2 − dz² is +0.13, with z along the axis of Vzz. These counts move charge from anions to cations, so they compare only between sites with like neighbours, and to about 0.03 electron. A positive imbalance makes Vzz more positive, but uneven p orbitals, which aren't counted, often outweigh it.", "The isomer shift is against a source in Pt, from the density at the nucleus by a straight line that is fitted to the measured shifts of 12 sites. It misses those by nearly a fifth of their range, so the shift isn't given as a value."]}, "run_times": {"this_property": ["r²SCAN+rVV10 single point with electric field gradients (8 atoms, 144 k-points): 45 s on 4 vCPUs (Intel Xeon).", "r²SCAN+rVV10 single point (8 atoms, 144 k-points): 53 s on 4 vCPUs (Intel Xeon).", "Together these used 6.5 vCPU-minutes."]}}